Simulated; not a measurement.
{"formula": "Li2MoO4", "space_group": "R-3", "property": "orbital make-up of the electronic states", "method": {"name": "r²SCAN, with Löwdin's projections of the states", "program": "our DFT code", "known_error": "In our tests on 61 crystals, our DFT code and VASP agreed within 0.05 eV on a centre and 1 point on a share nine times in ten, but another choice of orbitals often changes a share by 10 to 60% of itself, and typically moves a centre by 0.1 eV, or by 0.3 for an early metal's d and 0.7 for a metal's p."}, "notes": ["Our DFT code projects the states on free atoms' orbitals, made orthogonal by Löwdin's method, and our own script averages over energy, so counts and shares are approximate.", "A shell's centre is the mean energy of the middle 80% of its filled states, over all its element's atoms, and its marks are the means around their 10% and 90% points. Its count includes its share of the bonds, so a formally empty shell has one too.", "What a shell has below the lowest energy that is counted, as in the 2s bands of N, O and F, is left out, so its count can be short.", "Energies are from the valence-band top, and states are counted down to −12 eV. A shell may have gaps between its marks, so its centre is a mean and needn't be a level. Weight in a distant band can pull a mark far out, and the centre too.", "The shares of the highest filled and the lowest empty state are means over any states that are degenerate with them. Those within 0.3 eV can differ, since a flatter band nearby can outweigh that state.", "The rest of the states lies in shells that aren't named, such as most elements' outer s, or in no orbital, as between the atoms. Most metals' empty p shells aren't projected on, so their neighbours' counts and shares take in part of that weight.", "The remaining notes are on the crystal's structure and ground state.", "In a wide-gap oxide of Ti, V, Nb, Ta, Mo or W, the gap in r²SCAN is typically 0 to 15% below the measured edge of absorption, by our tests."], "values": {"filled_shells": {"Mo 4d": {"electrons_per_atom": 3.4, "centre_eV": -3.3, "lower_mark_eV": -3.8, "upper_mark_eV": -2.8}, "O 2p": {"electrons_per_atom": 4.9, "centre_eV": -1.57, "lower_mark_eV": -3.5, "upper_mark_eV": -0.3}}, "shares_within_0.3_eV_of_the_valence_band_top_percent": {"O 2p": 98, "the rest": 2}, "shares_within_0.3_eV_of_the_conduction_band_bottom_percent": {"Mo 4d": 56, "O 2p": 37, "the rest": 7}, "shares_of_the_highest_filled_state_percent": {"O 2p": 98, "the rest": 2}, "shares_of_the_lowest_empty_state_percent": {"Mo 4d": 53, "O 2p": 34, "the rest": 13}}, "structure": {"cell": {"a": 14.309, "c": 9.535}, "sites": [["Li", "18f", 0.0191, 0.2116, 0.4138], ["Li", "18f", 0.0231, 0.2139, 0.0849], ["Mo", "18f", 0.0194, 0.215, 0.7493], ["O", "18f", 0.0014, 0.3282, 0.7482], ["O", "18f", 0.0876, 0.2138, 0.5952], ["O", "18f", 0.0896, 0.2152, 0.9028], ["O", "18f", 0.0985, 0.2086, 0.2498]], "relaxed_in": "r²SCAN", "starting_structure": "a measured one from the Crystallography Open Database"}, "ground_state": {"method": "r²SCAN", "program": "our DFT code", "energy_above_hull_meV_per_atom": 0, "magnetic_order": "none"}, "run_times": {"this_property": ["Our DFT code, r²SCAN single point with density of states (42 atoms, 4×4×4 k-mesh, 8×8×8 k-mesh for the density of states): 67 s on 16 vCPUs (AMD EPYC)."]}}